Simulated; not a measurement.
{"formula": "CoNi14Ga", "space_group": "Amm2", "property": "relaxed structure and formation energy", "method": {"name": "r²SCAN", "program": "dft", "known_error": "On magnetic metals in our tests, it missed measured formation enthalpies by 0.08 eV per atom and volumes by 2% on average. Its competing phases and elements may have used any of our builds. Put on one zero, their energies agreed within 0.13 meV per atom in nine of ten, but about one magnetic run in fifty ended in another state."}, "notes": ["A learned potential took the relaxation's first steps, and DFT finished it. No distortion of lower symmetry was looked for, except any that an order of spins or orbitals brings, so the crystal may be unstable against one.", "The hull is built from a list of measured and predicted phases of these elements, in the same method. Most of those were relaxed by a learned potential and then loosely by DFT, which in a few left the potential's cell as it was.", "In our tests the cohesive energies of 22 transition metals missed by 0.4 eV per atom on average, and a compound carries its elements' errors in proportion.", "The states at the Fermi level are averaged over about 0.1 eV.", "A label such as Ni1 counts that element's sites, in the structure's order.", "The formation energy is relative to ferromagnetic fcc Co (lower in r²SCAN than its usual form), ferromagnetic fcc Ni and α-Ga.", "Our list of phases has no other structure of this formula, so none was compared.", "r²SCAN puts the magnetic metals Cr, Fe and Co too low in energy beside many of their compounds, so one that has been made can seem unstable, most of all where that element is among its competing phases. In our tests, the formation energies of CoSb, Co₂P, Zr₂Co, HfCo₂, FeGe, FeSi and Cr₃Si lay about 0.1 to 0.2 eV per atom above measured ones, but those of Pt's alloys with Cr or Fe (CrPt₃, FePt, FePt₃ and Fe₃Pt) lay about as far below.", "r²SCAN can give a metal moments that are too large, or that the real one lacks, and can choose the wrong order."], "structure": {"cell": {"a": 8.086, "b": 4.94, "c": 8.555}, "sites": [["Co", "2a", 0, 0, 0], ["Ni", "2b", 0.5, 0, 0.1692], ["Ni", "2b", 0.5, 0, 0.6699], ["Ni", "4c", 0.2501, 0, 0.837], ["Ni", "4c", 0.2518, 0, 0.3362], ["Ni", "4d", 0, 0.249, 0.7515], ["Ni", "4e", 0.5, 0.2501, 0.4188], ["Ni", "8f", 0.2506, 0.2485, 0.0865], ["Ga", "2a", 0, 0, 0.5014]], "relaxed_in": "r²SCAN", "before_relaxation": {"source": "a calculated one from the Alexandria database", "space_group": "Amm2", "cell": {"a": 8.168, "b": 4.995, "c": 8.65}, "sites": [["Co", "2a", 0, 0, 0], ["Ni", "2b", 0.5, 0, 0.167], ["Ni", "2b", 0.5, 0, 0.6673], ["Ni", "4c", 0.25, 0, 0.8347], ["Ni", "4c", 0.252, 0, 0.3334], ["Ni", "4d", 0, 0.2491, 0.7513], ["Ni", "4e", 0.5, 0.2497, 0.4171], ["Ni", "8f", 0.2506, 0.2481, 0.0842], ["Ga", "2a", 0, 0, 0.5006]]}}, "values": {"formation_energy_eV_per_atom": -0.031, "energy_above_hull_meV_per_atom": 42, "cohesive_energy_eV_per_atom": 4.57, "band_gap_eV": 0.0, "states_at_fermi_level_per_eV_per_atom": 1.11, "unenhanced_sommerfeld_coefficient_mJ_per_K2_per_mol_of_atoms": 2.62, "density_g_per_cm3": 9.23, "volume_Å3_per_atom": 10.68, "magnetic_order": "ferromagnetic", "kind_of_order_is_decided_in_this_method": true, "net_moment_μB_per_formula_unit": 10.89, "dimensions_of_bonding": 3, "is_polar": true, "nearest_neighbours_Å": {"Ni–Ni": 2.45, "Co–Ni": 2.46, "Ni–Ga": 2.47}, "neighbours": {"Co": "10 Ni (4 at 2.46 and 6 at 2.48 Å) and 2 Ga at 2.47 Å [anticuboctahedron]", "Ni1, Ni2 and Ni6": "12 Ni at 2.46 to 2.48 Å [anticuboctahedron]", "Ni3": "1 Co at 2.46 Å and 11 Ni (2 at 2.46, 4 at 2.47 and 5 at 2.48 Å) [cuboctahedron]", "Ni4": "11 Ni at 2.46 to 2.49 Å and 1 Ga at 2.48 Å [cuboctahedron]", "Ni5": "2 Co at 2.46 and 2.48 Å, 8 Ni at 2.46 to 2.49 Å and 2 Ga at 2.47 Å [anticuboctahedron]", "Ni7": "10 Ni at 2.45 to 2.49 Å, 1 Co at 2.48 Å and 1 Ga at 2.49 Å [cuboctahedron]", "Ga": "10 Ni (4 at 2.47, 2 at 2.48 and 4 at 2.49 Å) and 2 Co at 2.47 Å [anticuboctahedron]"}, "lowest_mixture_of_other_formulas": [{"formula": "CoNi8", "space_group": "I4/mmm", "share_of_atoms": 0.562, "formation_energy_eV_per_atom": -0.007, "structure_is_from": "Alexandria"}, {"formula": "Ni3Ga", "space_group": "Pm-3m", "share_of_atoms": 0.25, "formation_energy_eV_per_atom": -0.278, "structure_is_from": "the Materials Project"}, {"formula": "Ni", "share_of_atoms": 0.188}], "energy_above_that_mixture_meV_per_atom": 42}, "notes_on_the_results": {"notes": ["The relaxed crystal is itself among the listed phases, one from Alexandria."]}, "run_times": {"relaxation_and_ground_state": ["The learned potential PET-OMat, first guess at the structure, which DFT may not use (16 atoms): 11 s on 4 vCPUs (AMD EPYC).", "r²SCAN single point, 30 runs (16 atoms): from 50 s (180 k-points, light settings) to 3.4 min (180 k-points, spin-polarised, light settings) on 4 vCPUs (Intel Xeon), summing to 67 min.", "r²SCAN single point, 26 runs (spin-polarised): from 27 s (32 atoms, 90 k-points, light settings) to 6.9 min (32 atoms, 450 k-points) on 16 vCPUs, summing to 35 min.", "r²SCAN relaxation, 6 runs (spin-polarised): from 30 s (16 atoms, 256 k-points, 5 steps) to 5.7 min (16 atoms, 1,296 k-points, 4 steps) on 16 vCPUs, summing to 19 min.", "r²SCAN single point, with its SCF unconverged (32 atoms, 96 k-points, spin-polarised, light settings): 10 min on 16 vCPUs (Intel Xeon).", "r²SCAN single point (32 atoms, 96 k-points, spin-polarised, light settings): 25 min on 32 vCPUs (Intel Xeon).", "r²SCAN single point with band energies (16 atoms, 1,372 k-points, bands at 219 k-points, spin-polarised): 3.7 min on 16 vCPUs (Intel Xeon).", "Together these used 36 vCPU-hours."]}}